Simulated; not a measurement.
{"formula": "Rb4MgU3O12", "space_group": "Im-3m", "property": "refractive index and optical absorption", "method": {"name": "r²SCAN with spin–orbit coupling, by independent particles, with the shift that would give HSE06's gap without the coupling, and without excitons, local fields or phonons", "program": "dft", "known_error": "In our tests it missed 15 measured gaps of compounds of Tl, Pb or Bi by 0.4 eV on average, mostly too low, and eight refractive indices were 4% too high."}, "notes": ["Each transition is smeared by 0.1 eV, which limits how well an onset is placed.", "The remaining notes are on the crystal's structure and ground state.", "Where empty 5f levels set the gap, that in r²SCAN can be far narrower than a hybrid functional's, and we haven't tested it against measurement.", "With spin–orbit coupling a gap in r²SCAN is usually too narrow, so it needn't be nearer the real one than the gap without."], "caution": "Some of these results are doubtful; see the notes after them.", "values": {"refractive_index_at_long_wavelengths": 2.01, "electronic_permittivity": 4.03, "refractive_index_at_589_nm": 2.07, "abbe_number": 22, "onset_of_direct_absorption_at_1_per_μm_eV": 3.49, "onset_above_band_gap_eV": 0.12, "onset_of_direct_absorption_at_10_per_μm_eV": 4.12, "direct_absorption_at_589_nm_per_μm": 0, "efficiency_of_an_ideal_solar_cell_0.5_μm_thick_by_direct_absorption_percent": 1.3}, "structure": {"cell": {"a": 8.558}, "sites": [["Rb", "8c", 0.25, 0.25, 0.25], ["Mg", "2a", 0, 0, 0], ["U", "6b", 0, 0.5, 0.5], ["O", "12d", 0.25, 0, 0.5], ["O", "12e", 0.2684, 0, 0]], "relaxed_in": "r²SCAN", "starting_structure": "a calculated one from the Alexandria database"}, "ground_state": {"method": "r²SCAN", "program": "dft", "energy_above_hull_meV_per_atom": 32, "magnetic_order": "none"}, "notes_on_the_results": {"notes": ["Every transition is moved up by 1.52 eV, which without the coupling would make the least direct gap 3.97 eV, as in HSE06. The coupling narrows r²SCAN's least direct gap by 0.57 eV, to 1.88 eV, which the shift makes 3.40 eV. It narrows r²SCAN's band gap by 0.60 eV, and the same change turns the 3.97 eV in HSE06 into 3.37 eV. The calculated cell is nearly 4 copies of a smaller one, whose bands it folds together, so the least direct gap here may be an indirect gap of that smaller cell.", "Up to 10 eV, the mean ε₂, smoothed by 0.1 eV, has peaks of 3.5 at 5.8 eV, 3.3 at 6.5 eV, 3.5 at 8.2 eV and 3.6 at 8.9 eV.", "Without the coupling, by the same functional and shift, absorption would reach 1 per μm at 4.13 eV, which is 0.16 eV above its band gap of 3.97 eV; the index at 589 nm would be 2.08; the Abbe number would be 22.4; a film's efficiency would be 0.0%.", "With an empty 5f shell, the real absorption can begin far under HSE06's gap. UO₃'s begins about 1 eV under it (Wei et al., Chem. Sci. 16, 6744, 2025), and uranyl salts absorb from 2.5 eV (Skrodzki et al., Sci. Rep. 8, 11629, 2018), though our HSE06 gives UO₂F₂ a gap of 5.0 eV. r²SCAN misplaces the f levels of uranium, so the transitions from or to them are unreliable.", "HSE06's own gap with the coupling is 3.19 eV, where this spectrum takes 3.37."]}, "run_times": {"this_property": ["HSE06 single point with band energies (20 atoms, 3×3×3 k-mesh, bands at 3 k-points): 54 s on 16 vCPUs (Intel Xeon).", "r²SCAN+SOC single point with band energies (20 atoms, 3×3×3 k-mesh, with a search for the band edges over many further k-points): 12 s on 16 vCPUs (Intel Xeon).", "r²SCAN+SOC single point with independent-particle optics (20 atoms, 4×4×4 k-mesh, 24×24×24 k-mesh for the optics, 202 empty bands): 68 min on 32 vCPUs (Intel Xeon).", "r²SCAN single point with independent-particle optics (20 atoms, 4×4×4 k-mesh, 24×24×24 k-mesh for the optics, 181 bands): 2.4 min on 16 vCPUs (Intel Xeon).", "r²SCAN single point with independent-particle optics (20 atoms, 4×4×4 k-mesh, 181 bands, k·p interpolation between the k-points): 54 s on 4 vCPUs (Intel Xeon).", "Together these used 37 vCPU-hours."]}}